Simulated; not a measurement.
{"formula": "PtSbSe", "space_group": "P2_13", "property": "plasma frequency and Fermi velocity", "method": {"name": "r²SCAN", "program": "The DFT code and BoltzTraP2 26.3.1", "known_error": "In our tests on 28 metals, its plasma frequencies missed the measured ones by 13% in the median and were mostly too high, most of all in the magnets Fe and FeSn, at 1.7 and 2.6 times the measured."}, "notes": ["BoltzTraP2 interpolated the bands from 121 irreducible k-points. The sums over the Fermi surface are at 300 K, without spin–orbit coupling. The plasma frequency is Drude's, unscreened. All electrons are taken to have one mean free path λ, which isn't calculated. Correlations that make electrons heavier are left out."], "values": {"plasma_frequency_eV": 3.35, "rms_fermi_velocity_1e5_m_per_s": 4.45, "resistivity_times_mean_free_path_1e-16_ohm_m2": 21.4}, "structure": {"cell": {"a": 6.39}, "sites": [["Pt", "4a", 0.0002, 0.0002, 0.0002], ["Sb", "4a", 0.6234, 0.6234, 0.6234], ["Se", "4a", 0.3815, 0.3815, 0.3815]], "relaxed_in": "r²SCAN", "starting_structure": "a calculated one from the Materials Project"}, "ground_state": {"method": "r²SCAN", "program": "dft", "energy_above_hull_meV_per_atom": 22, "magnetic_order": "none"}, "notes_on_the_results": {"notes": ["On their own k-mesh, these sums have 0.47 states per eV and atom at the Fermi level."]}, "run_times": {"this_property": ["r²SCAN single point with band energies (12 atoms, 250 k-points, bands at 22 k-points): 25 s on 4 vCPUs (AMD EPYC).", "r²SCAN single point with band energies, 4 runs (12 atoms, 250 k-points): from 13 s (bands at 60 k-points) to 39 s (bands at 320 k-points) on 16 vCPUs (AMD EPYC), summing to 1.8 min.", "BoltzTraP2, band interpolation and Boltzmann transport, 3 runs (12 atoms, 4 bands): from 2 s (22 irreducible k-points) to 3 s (121 irreducible k-points) on 4 vCPUs, summing to 8 s.", "Together these used 31 vCPU-minutes."]}}